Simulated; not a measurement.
{"formula": "ScSe3", "space_group": "Cmcm", "property": "Raman spectrum", "method": {"name": "harmonic modes at Γ, from force constants by displacements in r²SCAN+rVV10", "program": "The DFT code, with our own scripts for the modes and their symmetries", "known_error": "In our tests on 8 metals, half of 23 measured Raman lines were met within 2.1%, but three were 13 to 15% off."}, "notes": ["Only a few kinds of bond are examined in naming a mode's motion, so it may also stretch others.", "The lines' areas aren't calculated.", "The k-points can move a metal's low modes far: in our tests a denser mesh raised one by half in one metal, and made a large imaginary one real in another."], "caution": "Some of these results are doubtful; see the notes after them.", "values": {"lines_allowed_by_symmetry": 12, "strongest_line_cm-1": null, "strongest_line_percent_of_area": null, "strongest_line_efficiency_1e-9_per_cm_per_sr": null, "total_efficiency_1e-9_per_cm_per_sr": null, "lines": [{"frequency_cm-1": 43, "symmetry": "B3g", "kinetic_energy_and_motion": "Se 97%"}, {"frequency_cm-1": 44, "symmetry": "B1g", "kinetic_energy_and_motion": "Se 97%"}, {"frequency_cm-1": 90, "symmetry": "Ag", "kinetic_energy_and_motion": "Se 92%"}, {"frequency_cm-1": 105, "symmetry": "B3g", "kinetic_energy_and_motion": "Sc 55%, Se 45%"}, {"frequency_cm-1": 107, "symmetry": "B1g", "kinetic_energy_and_motion": "Sc 53%, Se 47%"}, {"frequency_cm-1": 125, "symmetry": "Ag", "kinetic_energy_and_motion": "Se 100%"}, {"frequency_cm-1": 179, "symmetry": "Ag", "kinetic_energy_and_motion": "Se 100%"}, {"frequency_cm-1": 193, "symmetry": "B3g", "kinetic_energy_and_motion": "Se 60%, Sc 40%; stretches Sc–Se"}, {"frequency_cm-1": 194, "symmetry": "B1g", "kinetic_energy_and_motion": "Se 59%, Sc 41%; stretches Sc–Se"}, {"frequency_cm-1": 213, "symmetry": "B1g", "kinetic_energy_and_motion": "Se 97%; stretches Se–Se"}, {"frequency_cm-1": 215, "symmetry": "B3g", "kinetic_energy_and_motion": "Se 98%; stretches Se–Se"}, {"frequency_cm-1": 232, "symmetry": "Ag", "kinetic_energy_and_motion": "Sc 92%; stretches Sc–Se"}], "optical_modes_by_where_symmetry_allows_them": {"Raman": "4Ag + 4B1g + 4B3g", "infrared": "3B1u + 3B2u + 3B3u"}}, "structure": {"cell": {"a": 3.785, "b": 23.4, "c": 3.805}, "sites": [["Sc", "4c", 0, 0.1722, 0.25], ["Se", "4c", 0, 0.2931, 0.25], ["Se", "4c", 0, 0.5753, 0.25], ["Se", "4c", 0, 0.9247, 0.25]], "relaxed_in": "r²SCAN+rVV10", "starting_structure": "a calculated one from the Alexandria database"}, "ground_state": {"method": "r²SCAN+rVV10", "program": "dft", "energy_above_hull_meV_per_atom": 84, "magnetic_order": "none"}, "notes_on_the_results": {"notes": ["In r²SCAN+rVV10 the crystal has no gap, so any laser would be in resonance.", "A separate calculation of its harmonic spectrum, by frozen waves, found no imaginary mode at its own wavevectors."]}, "run_times": {"this_property": ["r²SCAN+rVV10 finite-difference Γ-point phonons with their ground state (8 atoms, 640 k-points): 5.1 min on 16 vCPUs (Intel Xeon)."]}}